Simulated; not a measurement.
{"formula": "Sc5Zr", "space_group": "Cm", "property": "relaxed structure and formation energy", "method": {"name": "r²SCAN", "program": "dft", "known_error": "On alloys and other crystals with few anions or none in our tests, it missed measured formation enthalpies by 0.05 eV per atom and volumes by 1.5% on average. Its competing phases and elements may have used one too. Put on one zero, their energies agreed within 0.13 meV per atom in nine of ten, but about one magnetic run in fifty ended in another state."}, "notes": ["A learned potential took the relaxation's first steps, and DFT finished it. No distortion of lower symmetry was looked for, except any that an order of spins or orbitals brings, so the crystal may be unstable against one.", "The hull is built from a list of measured and predicted phases of these elements, in the same method. Most of those were relaxed by a learned potential and then loosely by DFT, which in a few left the potential's cell as it was.", "In our tests the cohesive energies of 22 transition metals missed by 0.4 eV per atom on average, and a compound carries its elements' errors in proportion.", "The states at the Fermi level are averaged over about 0.1 eV.", "A label such as Sc1 counts that element's sites, in the structure's order.", "The formation energy is relative to hcp Sc (ferromagnetic in r²SCAN, unlike the real metal; the moments lower that metal by about 40 meV per Sc atom) and ω-Zr (lower in r²SCAN than its usual form).", "Our list of phases has no other structure of this formula, so none was compared.", "r²SCAN can give a metal moments that are too large, or that the real one lacks, and can choose the wrong order."], "caution": "Some of these results are doubtful; see the notes after them.", "structure": {"cell": {"a": 11.934, "b": 3.287, "c": 7.762, "beta": 104.26}, "sites": [["Sc", "2a", 0, 0, 0], ["Sc", "2a", 0.0615, 0, 0.602], ["Sc", "2a", 0.3345, 0, 0.6593], ["Sc", "2a", 0.3897, 0, 0.2762], ["Sc", "2a", 0.7206, 0, 0.9459], ["Zr", "2a", 0.6708, 0, 0.3311]], "relaxed_in": "r²SCAN", "before_relaxation": {"source": "a calculated one from the Alexandria database", "space_group": "Cm", "cell": {"a": 11.8, "b": 3.286, "c": 7.671, "beta": 102.86}, "sites": [["Sc", "2a", 0, 0, 0], ["Sc", "2a", 0.0539, 0, 0.6058], ["Sc", "2a", 0.3254, 0, 0.6599], ["Sc", "2a", 0.3849, 0, 0.2748], ["Sc", "2a", 0.7184, 0, 0.9457], ["Zr", "2a", 0.6657, 0, 0.333]]}}, "values": {"formation_energy_eV_per_atom": 0.005, "energy_above_hull_meV_per_atom": 9, "cohesive_energy_eV_per_atom": 4.3, "band_gap_eV": 0.0, "states_at_fermi_level_per_eV_per_atom": 0.9, "unenhanced_sommerfeld_coefficient_mJ_per_K2_per_mol_of_atoms": 2.11, "density_g_per_cm3": 3.56, "volume_Å3_per_atom": 24.59, "magnetic_order": "ferromagnetic", "kind_of_order_is_decided_in_this_method": false, "net_moment_μB_per_formula_unit": 2.47, "dimensions_of_bonding": 3, "is_polar": true, "nearest_neighbours_Å": {"Sc–Sc": 3.18, "Sc–Zr": 3.19}, "neighbours": {"Sc1": "10 Sc at 3.22 to 3.35 Å and 2 Zr at 3.30 Å [anticuboctahedron]", "Sc2": "10 Sc at 3.18 to 3.35 Å and 2 Zr at 3.19 Å [anticuboctahedron]", "Sc3": "10 Sc at 3.18 to 3.32 Å and 2 Zr at 3.25 Å [anticuboctahedron]", "Sc4": "9 Sc at 3.20 to 3.29 Å and 3 Zr (2 at 3.20 and 1 at 3.28 Å) [anticuboctahedron]", "Sc5": "1 Zr at 3.19 Å and 11 Sc at 3.22 to 3.32 Å [anticuboctahedron]", "Zr": "10 Sc at 3.19 to 3.30 Å and 2 Zr at 3.29 Å [anticuboctahedron]"}, "lowest_mixture_of_other_formulas": [{"formula": "Sc", "share_of_atoms": 0.812}, {"formula": "ScZr8", "space_group": "P6/mmm", "share_of_atoms": 0.188, "formation_energy_eV_per_atom": -0.02, "structure_is_by_analogy": true}], "energy_above_that_mixture_meV_per_atom": 9}, "notes_on_the_results": {"notes": ["The relaxed crystal is itself among the listed phases, one from Alexandria.", "The magnetic order is undecided, since the lowest states are too close to rank with confidence."]}, "run_times": {"relaxation_and_ground_state": ["The learned potential PET-MAD, first guess at the structure, which DFT may not use (6 atoms): 11 s on 4 vCPUs (AMD EPYC).", "r²SCAN single point, 2 runs (6 atoms): 12 s (60 k-points, spin-polarised) and 18 s (375 k-points, light settings) on 4 vCPUs (AMD EPYC).", "r²SCAN single point, 36 runs (spin-polarised): from 9 s (6 atoms, 400 k-points, light settings) to 88 s (24 atoms, 100 k-points, light settings) on 16 vCPUs (AMD EPYC), summing to 18 min.", "r²SCAN relaxation, 4 runs (spin-polarised): from 25 s to 64 s (both of those: 12 atoms, 140 k-points, 4 steps) on 16 vCPUs (AMD EPYC), summing to 2.5 min.", "r²SCAN single point, 11 runs (spin-polarised, light settings): from 23 s to 2.1 min (both of those: 6 atoms, 375 k-points) on 16 vCPUs (AMD EPYC), summing to 10 min.", "r²SCAN single point with band energies (6 atoms, 768 k-points, bands at 447 k-points, spin-polarised): 52 s on 16 vCPUs (AMD EPYC).", "Together these used 8.3 vCPU-hours."]}}